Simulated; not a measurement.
{"formula": "CoPt6Cu", "space_group": "Fm-3m", "property": "Bader charges", "method": {"name": "r²SCAN, with Bader's analysis of the density", "program": "our DFT code", "known_error": "In our tests on over 100 crystals, our DFT code's and VASP's mean charges of an element differed by 0.01 e in the median, and by about 0.3 e at most, in perchlorates, where our DFT code's match a calculation with all the electrons."}, "notes": ["A Bader charge is not an oxidation state: in a salt it's usually smaller, and in an alloy it also counts how the atoms share the space.", "Our own script averages the atoms' charges, and gives any maximum of the density on a bond between two like atoms of a non-metal or metalloid to those atoms.", "Electrons between the atoms, as in an electride, count as an atom's unless the density has a maximum there.", "The values leave out spin–orbit coupling.", "The remaining notes are on the crystal's structure and ground state.", "r²SCAN puts the magnetic metals Cr, Fe and Co too low in energy beside many of their compounds, so one that has been made can seem unstable, most of all where that element is among its competing phases.", "r²SCAN can give a metal moments that are too large, or that the real one lacks, and can choose the wrong order."], "values": {"mean_charges_e": {"Co": 0.78, "Pt": -0.22, "Cu": 0.51}, "mean_basin_volumes_Å3": {"Co": 9.7, "Pt": 16.0, "Cu": 9.8}}, "structure": {"cell": {"a": 7.733}, "sites": [["Co", "4a", 0, 0, 0], ["Pt", "24d", 0, 0.25, 0.25], ["Cu", "4b", 0.5, 0.5, 0.5]], "relaxed_in": "r²SCAN", "starting_structure": "a calculated one, made by putting other elements into a structure from the Materials Project or the Crystallography Open Database and relaxing it with the learned potential PET-OMat"}, "ground_state": {"method": "r²SCAN", "program": "our DFT code", "energy_above_hull_meV_per_atom": 9, "magnetic_order": "ferromagnetic"}, "notes_on_the_results": {"notes": ["The remaining notes are on the crystal's structure and ground state.", "The crystal lies 9 meV per atom above another structure of this formula, one from Alexandria in space group P4/mmm."]}, "run_times": {"this_property": ["Our DFT code, r²SCAN single point with Bader charges (8 atoms, 1,024 k-points, spin-polarised): 39 s on 16 vCPUs (Intel Xeon)."]}}